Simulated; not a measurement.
{"formula": "SrBi5", "space_group": "Cmmm", "property": "electric field gradients and quadrupole couplings", "method": {"name": "r²SCAN+rVV10", "program": "dft", "known_error": "In our tests on 74 crystals, 83 quadrupole couplings of various elements lay typically 10% from the measured ones, and within 25% four times in five, though small ones can be far off."}, "notes": ["The gradients are for atoms at rest. Vzz is the tensor's principal value of largest size. A coupling is the size of eQVzz/h, for the isotope's tabulated quadrupole moment Q (Stone, IAEA, INDC(NDS)-0833, 2021, and for Bi arXiv:2503.19488). A site's number counts its element's sites in the structure's order. The gradients are calculated with harder PAW data than usual, which can change the gradients at elements other than Bi by about a tenth.", "Spin–orbit coupling is left out, which can move the gradients at and beside Bi. In our tests it moved some heavy elements' by next to nothing, and Bi's in Bi₂Se₃ by over half."], "caution": "Some of these results are doubtful; see the notes after them.", "structure": {"cell": {"a": 5.173, "b": 16.567, "c": 4.452}, "sites": [["Sr", "2a", 0, 0, 0], ["Bi", "2c", 0.5, 0, 0.5], ["Bi", "4i", 0, 0.3485, 0], ["Bi", "4j", 0, 0.1858, 0.5]], "relaxed_in": "r²SCAN+rVV10", "starting_structure": "a calculated one from the Alexandria database"}, "values": {"sites": {"Sr": {"Vzz_1e21_V_per_m2": 2.61, "asymmetry": 0.38, "isotope": "87Sr", "quadrupole_coupling_size_MHz": 19.3, "highest_NQR_line_MHz": 3.17}, "Bi1": {"Vzz_1e21_V_per_m2": -87.4, "asymmetry": 0.69, "Vzz_axis": "along a", "isotope": "209Bi", "quadrupole_coupling_size_MHz": 892, "highest_NQR_line_MHz": 143}, "Bi2": {"Vzz_1e21_V_per_m2": 26.5, "asymmetry": 0.98, "isotope": "209Bi", "quadrupole_coupling_size_MHz": 270, "highest_NQR_line_MHz": 41.3}, "Bi3": {"Vzz_1e21_V_per_m2": 24.0, "asymmetry": 0.33, "Vzz_axis": "along a", "isotope": "209Bi", "quadrupole_coupling_size_MHz": 245, "highest_NQR_line_MHz": 40.5}}}, "ground_state": {"method": "r²SCAN+rVV10", "program": "dft", "energy_above_hull_meV_per_atom": 99, "magnetic_order": "none"}, "notes_on_the_results": {"notes": ["By Löwdin's projections, Bi1's p orbital along the axis of Vzz holds 1.38 electrons, and the two across it 0.99 each on average; Bi2's p orbital along the axis of Vzz holds 0.97 electrons, and the two across it 1.08 each on average; Bi3's p orbital along the axis of Vzz holds 0.93 electrons, and the two across it 1.05 each on average. These counts move charge from anions to cations, so they compare only between sites with like neighbours, and to about 0.03 electron. In our tests such counts followed large changes of a gradient, but not always those of about 10%.", "At Sr, a coarser mesh of k-points may change the gradient by up to a quarter, or by 0.04 × 10²¹ V/m² where it is small.", "Where the asymmetry is near 1, Vzz's sign and axis say little."]}, "run_times": {"this_property": ["r²SCAN+rVV10 single point with electric field gradients, 2 runs (6 atoms, 800 eV cutoff): 21 s (960 k-points) and 37 s (2,240 k-points) on 16 vCPUs (AMD EPYC).", "r²SCAN+rVV10 single point (6 atoms, 448 k-points): 33 s on 4 vCPUs (AMD EPYC).", "Together these used 18 vCPU-minutes."]}}